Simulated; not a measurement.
{"property": "adsorption energy", "adsorbate": "SiHMe3", "adsorbate_name": "trimethylsilane", "adsorbate_formula": "C3H10Si", "surface": "amorphous SiO₂ with 4.1 OH per nm²", "series": ["Adsorption of trimethylsilyl compounds, Me3SiX, on amorphous SiO₂ with 4.1 OH per nm², changing the group X", "Adsorption of the methylsilanes on amorphous SiO₂ with 4.1 OH per nm², changing the number of methyl groups", "Adsorption of SiHMe3 on hydroxylated amorphous oxides, changing the oxide", "Adsorption of SiHMe3 on hydroxylated SiO₂, changing its form and face", "Adsorption of SiHMe3 on the metals, nitrides and oxides that meet in selective deposition, changing the surface", "Adsorption of SiHMe3 on amorphous SiO₂, changing how the surface is ended"], "definition": "The energy of the slab with one adsorbate, less those of the relaxed clean slab and the free adsorbate, so that a negative one means binding. It has no zero-point, thermal or spin–orbit term.", "method": "Plane-wave PAW DFT, with a dipole correction and Gaussian smearing of 0.01 eV, extrapolated to none. r²SCAN+rVV10 relaxed the slabs at a cutoff of 570 eV with the Γ point. rev-vdW-DF2, RPBE-D3, HSE06-D3 and ωB97M-V are self-consistent single points on those structures, at 510 eV (570 for ωB97M-V). D3 is the dftd3 library's, with zero damping for RPBE and Becke–Johnson damping for HSE06. The free adsorbate is in a box, at Γ, relaxed from a conformer that the learned potential OrbMol chose. The DFT code's cutoffs are the middle of a smooth edge, and its single points have its search for lower electronic states. The slab's runs have no spin, and that with the adsorbate was tested for a magnetic state.", "slab": "The slab was cut from a glass that the learned potential PET-MAD-S 1.6 quenched from the melt, and that r²SCAN+rVV10 relaxed to zero stress. Its lower part is held, and the cut bonds there are capped with H or OH. That potential chose which silanols to condense, and annealed the top, and r²SCAN+rVV10 then chose among several forms. Its cell has 60 O, 29 Si and 12 H, and one adsorbate on one side, which is 0.69 per nm².", "search": "The learned potential PET-MAD with D3 and another learned potential proposed poses from 240 starts and 48 further moves. DFT took a few steps in 10 trials, and went on to relax 4. The search was for the whole molecule, and didn't look for its reactions, whose products may lie much lower. Starts were put in contact, so a barrier may lie between the gas and a structure here.", "known_errors": "Against 14 measured energies of small molecules on hydroxylated silica, r²SCAN+rVV10 failed our check. It missed them by 0.51 eV on average (95% of their mean), mostly binding too strongly, and changes between like cases by 0.30 eV (326%). The other methods' errors in the energies were 83% in rev-vdW-DF2, 78% in RPBE-D3, 101% in HSE06-D3 and 93% in ωB97M-V. All but one of those cases set a powder against the best site of a small patch of glass, which has deep hollows and strained Si. They leave out additions across a Si–O bond, by a rule made after the first results. On quartz, the one crystal, r²SCAN+rVV10's error was 5%. None of those adsorbates had Si. In 76 adsorptions of molecules on silicon and, less often, its oxide and nitride, mostly weak ones, the mean differences from our values corrected to CCSD(T) were 8% (0.05 eV) for r²SCAN+rVV10, 10% for rev-vdW-DF2, 12% for ωB97M-V, 15% for RPBE-D3 and 17% for HSE06-D3. In 70 random cases, two searches that were at least as thorough as this one differed by over 0.05 eV in five (by up to 1.2 eV, or about 50%), and in a sixth only one of them found a minimum with the molecule whole. So a lower structure is missed in a few per cent or more. In 25 cases, 1.3 to 2 times the area moved the energy by 0.02 eV on average (1%), and 0.19 at most. In 27 cases on nine crystalline faces, a slab half as thick again moved it by 0.01 eV on average (1%) and 0.08 at most, but on rutile TiO₂(110) the thickness moved it by up to 0.3 eV (12%). ", "notes": ["This is one patch of 1.5 nm² of one glass, whose sites differ from each other and from other patches'. It has strained small rings, and hollows about 5 Å deep.", "The energies here count from a higher, metastable form."], "adsorption_energy_eV": {"r²SCAN+rVV10": -0.65, "rev-vdW-DF2": -0.63, "RPBE-D3": -0.67, "HSE06-D3": -0.78, "ωB97M-V": -0.7}, "agreement": "The 5 functionals agree on the sign. They span 0.15 eV, or 23% of r²SCAN+rVV10's value.", "log10_of_the_desorption_rate_per_s": {"about": "Only an estimate, which takes the binding energy for the barrier. Its prefactor of 1e16 per second is assumed, and could be off by two or three powers of ten. Each 0.1 eV of error in the energy is about another, and r²SCAN+rVV10 mostly binds too strongly, so the true rate is probably higher, and may lie outside the range. A reaction may come first.", "150 °C": {"r²SCAN+rVV10": 8, "range_over_the_functionals": [7, 8]}, "300 °C": {"r²SCAN+rVV10": 10, "range_over_the_functionals": [9, 10]}}, "in_r²SCAN+rVV10": {"geometry": {"about": "A bond here is a distance within 0.4 Å of the sum of two covalent radii, or 0.3 Å with H.", "binding": "No atom of it is within bonding distance of the surface, and it has no ordinary hydrogen bond.", "pair_that_comes_nearest_to_a_bond_ang": {"adsorbate H to surface H": 1.98}, "height_of_its_lowest_C_over_the_outermost_O_ang": -1.51, "its_most_changed_bonds_free_and_adsorbed_ang": {"Si–H": [[1.492, 1.511]]}, "largest_move_in_the_slab_but_for_H_ang": {"O": 0.08}, "shortest_distance_to_its_periodic_images_ang": 7.98}, "parts_of_the_energy_eV": {"straining_the_slab": 0.02, "straining_the_adsorbate": 0.01, "joining_the_two_in_those_shapes": -0.68}, "rVV10's_term_within_the_whole_eV": -0.35, "bader_charges_e": {"net_on_the_adsorbate's_atoms": 0.03}, "dipole_of_the_free_adsorbate_debye": 0.62, "shift_of_the_vacuum_level_on_adsorption_eV": -0.06, "structure": {"about": "In Å, from the slab's nearest atom, with z along the outward normal.", "cell_ang": [[12.048, 0.0, 0.0], [-0.184, 12.041, 0.0], [0.0, 0.0, 32.0]], "adsorbate": ["Si 3.31 -0.52 -0.13", "H 1.94 0.07 -0.39", "C 3.77 -0.10 1.62", "H 3.83 0.98 1.78", "H 4.75 -0.52 1.86", "H 3.06 -0.51 2.34", "C 4.53 0.23 -1.32", "H 4.60 1.31 -1.20", "H 4.29 0.01 -2.36", "H 5.52 -0.19 -1.12", "C 3.17 -2.37 -0.37", "H 2.95 -2.61 -1.41", "H 4.11 -2.86 -0.11", "H 2.38 -2.80 0.25"], "nearest_atoms_of_the_slab": ["H 0.00 0.00 0.00", "O 2.03 -2.90 -3.78", "H 7.63 -1.11 0.09", "O 6.32 -4.09 -1.04", "O 1.78 -0.24 -3.36", "O -0.82 0.50 -0.14", "O 7.21 -2.05 -2.47", "O 7.33 -2.04 0.19", "O 3.03 -5.23 -2.72", "O 7.22 2.56 -0.60", "O 2.05 2.38 -2.29", "O 4.22 2.21 -4.41", "O 8.46 0.27 -0.37", "Si 1.27 1.31 -3.24", "Si 2.09 -4.53 -3.85", "Si -0.75 1.78 -1.14", "O -0.68 -3.86 -0.24", "O 0.25 2.94 -0.56", "O 8.03 1.23 -2.82", "Si 8.34 1.63 -1.26", "H 7.13 3.50 -0.84", "Si 7.46 -2.95 -1.11", "O -0.24 1.33 -2.64", "Si 1.38 -1.50 -4.33", "O 6.49 3.18 -3.49", "O 4.84 -6.17 -1.05", "H -0.76 -4.44 0.52", "Si 5.04 3.58 -4.08"]}}, "orbital_levels_from_the_vacuum_eV": {"about": "A thin slab's edges differ from a thick crystal's, and may be those of either face. An empty level within 1.2 eV of the vacuum is left out.", "r²SCAN+rVV10": {"clean_slab_over_the_whole_zone": {"highest_filled": -8.15, "lowest_empty": -1.94}, "free_adsorbate": {"highest_filled": -7.49}, "with_the_adsorbate_on_the_mesh": {"highest_filled": -7.55, "lowest_empty": -1.84, "shares_of_those_on_the_adsorbate": [0.98, 0.04]}}, "HSE06": {"clean_slab_over_the_whole_zone": {"highest_filled": -9.09, "lowest_empty": -1.75}, "free_adsorbate": {"highest_filled": -8.15}, "with_the_adsorbate_on_the_mesh": {"highest_filled": -8.17, "lowest_empty": -1.63, "shares_of_those_on_the_adsorbate": [0.98, 0.04]}}}, "runs_below": "They are those on the slab with its adsorbate, and any that ran out of memory. The references' had like inputs, and are left out with their warnings. The first steps were stopped after six on purpose, which the DFT code can call a failure.", "run_times": ["relaxations with a learned potential, and not DFT (115 atoms): 34 s on one shared H100.", "search for poses with the learned potential PET-MAD-S 1.6.0 and D3 (115 atoms): 2,253 s on 16 vCPUs (AMD EPYC).", "r²SCAN+rVV10 first steps from several poses in the DFT code, 3 runs (115 atoms): 201 to 422 s each on 8 vCPUs (AMD EPYC).", "r²SCAN+rVV10 relaxation, 4 runs (115 atoms): 34 to 351 s each on 8 vCPUs (AMD EPYC).", "r²SCAN+rVV10 single point, 2 runs (115 atoms): 161 to 170 s each on 8 vCPUs (AMD EPYC).", "rev-vdW-DF2 and RPBE single points (115 atoms): 58 s on 8 vCPUs (AMD EPYC).", "HSE06 single point (115 atoms): 12 s on one H200.", "ωB97M-V single point (115 atoms): 22 s on one H200."]}